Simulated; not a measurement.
{"formula": "BiCd2PaO6", "space_group": "R3", "property": "relaxed structure and formation energy", "method": {"name": "r²SCAN", "program": "dft", "known_error": "On compounds of Pa to Cm in our tests, with or without rVV10, it missed over 50 measured formation enthalpies by 0.07 to 0.08 eV per atom and 147 volumes by 2.2% on average. Its competing phases and elements may have used any of our builds. Put on one zero, their energies agreed within 0.13 meV per atom in nine of ten, but about one magnetic run in fifty ended in another state."}, "notes": ["A learned potential took the relaxation's first steps, and DFT finished it. No distortion of lower symmetry was looked for, except any that an order of spins or orbitals brings, so the crystal may be unstable against one.", "The values with spin–orbit coupling rest on a further run, with no atom moved. All the others leave it out. With Pa to Cm we haven't tested the coupling's effect on the formation energy against measurement, and it can differ much between functionals and between programs.", "The hull is built from a list of measured and predicted phases of these elements, in the same method. Most of those were relaxed by a learned potential and then loosely by DFT, which in a few left the potential's cell as it was.", "In our tests the cohesive energies of Th to Cm missed by up to 1 eV per atom.", "Without spin–orbit coupling, which lowers free atoms of Tl, Pb, Bi and Po, the cohesive energy is too high.", "A label such as Cd1 counts that element's sites, in the structure's order.", "Our list of phases has no other structure of this formula, so none was compared.", "Few compounds of Pa have been made, so a missing competing phase is likelier than usual.", "Protactinium has no stable isotope, so this crystal is radioactive.", "Where empty 5f levels set the gap, that in r²SCAN can be far narrower than a hybrid functional's, and we haven't tested it against measurement.", "With spin–orbit coupling a gap in r²SCAN is usually too narrow, so it needn't be nearer the real one than the gap without."], "structure": {"cell": {"a": 5.826, "c": 15.336}, "sites": [["Bi", "3a", 0, 0, 0], ["Cd", "3a", 0, 0, 0.2175], ["Cd", "3a", 0, 0, 0.7202], ["Pa", "3a", 0, 0, 0.5041], ["O", "9b", 0.0012, 0.2857, 0.5975], ["O", "9b", 0.0139, 0.6442, 0.7684]], "relaxed_in": "r²SCAN", "before_relaxation": {"source": "a calculated one from the Alexandria database", "space_group": "R3", "cell": {"a": 5.873, "c": 15.603}, "sites": [["Bi", "3a", 0, 0, 0], ["Cd", "3a", 0, 0, 0.2168], ["Cd", "3a", 0, 0, 0.7194], ["Pa", "3a", 0, 0, 0.5036], ["O", "9b", 0.008, 0.291, 0.5948], ["O", "9b", 0.0086, 0.6396, 0.7666]]}}, "values": {"formation_energy_eV_per_atom": -2.139, "energy_above_hull_meV_per_atom": 71, "cohesive_energy_eV_per_atom": 4.92, "band_gap_eV": 2.71, "gap_is_direct": false, "least_direct_gap_eV": 2.81, "density_g_per_cm3": 8.41, "volume_Å3_per_atom": 15.03, "magnetic_order": "none", "formation_energy_with_spin_orbit_eV_per_atom": -2.096, "band_gap_with_spin_orbit_eV": 2.53, "least_direct_gap_with_spin_orbit_eV": 2.63, "dimensions_of_bonding": 3, "is_polar": true, "nearest_neighbours_Å": {"Pa–O": 2.19, "Cd–O": 2.22, "Bi–O": 2.35}, "neighbours": {"Bi": "6 O (3 at 2.35 and 3 at 2.38 Å) [BiO₆ octahedron, angles 82 to 101°]", "Cd1": "6 O (3 at 2.22 and 3 at 2.53 Å) [CdO₆ octahedron, uneven bonds, angles 76 to 110°]", "Cd2": "6 O (3 at 2.24 and 3 at 2.51 Å) [CdO₆ octahedron, uneven bonds, angles 70 to 110°]", "Pa": "6 O (3 at 2.19 and 3 at 2.20 Å) [PaO₆ octahedron, angles 82 to 99°]", "O1": "1 Pa at 2.19 Å, 2 Cd at 2.22 and 2.51 Å and 1 Bi at 2.35 Å", "O2": "1 Pa at 2.20 Å, 2 Cd at 2.24 and 2.53 Å and 1 Bi at 2.38 Å"}, "shortest_distances_of_other_pairs_Å": {"Cd–Pa": 3.31, "Bi–Cd": 3.34}, "lowest_mixture_of_other_formulas": [{"formula": "BiPaO4", "space_group": "R-3m", "share_of_atoms": 0.6, "formation_energy_eV_per_atom": -2.845, "structure_is_from": "our own calculations"}, {"formula": "CdO", "space_group": "Fm-3m", "share_of_atoms": 0.4, "formation_energy_eV_per_atom": -1.257, "structure_is_from": "the Materials Project"}], "energy_above_that_mixture_meV_per_atom": 71}, "notes_on_the_results": {"notes": ["Through its 6 O, Bi shares a face with 1 Cd, edges with 3 Cd, and corners with 3 Cd and 6 Pa. Through its 6 O, Cd1 shares a face with 1 Bi, edges with 3 Pa, and corners with 3 Bi and 6 Cd (Cd–O–Cd 123 to 128°). Through its 6 O, Cd2 shares a face with 1 Pa, edges with 3 Bi, and corners with 6 Cd (Cd–O–Cd 123 to 128°) and 3 Pa. Through its 6 O, Pa shares a face with 1 Cd, edges with 3 Cd, and corners with 6 Bi and 3 Cd.", "The formation energy is relative to rhombohedral Bi, hcp Cd, tetragonal Pa and O₂ molecules.", "No moments survive from a start with parallel spins.", "The band gap is indirect, from the zone-boundary point k = (0.5, 0, 0.5) to Γ. The least direct gap lies at the zone-boundary point k = (0.5, 0, 0.5). Here k is in the reciprocal axes of the conventional cell."]}, "run_times": {"relaxation_and_ground_state": ["The learned potential PET-MAD, first guess at the structure, which DFT may not use (10 atoms): 13 s on 4 vCPUs (Intel Xeon).", "r²SCAN single point, 3 runs (10 atoms): from 6 s (50 k-points) to 13 s (320 k-points) on 4 vCPUs (AMD EPYC), summing to 30 s.", "r²SCAN relaxation (10 atoms, 4×4×4 k-mesh, 6 steps): 19 s on 4 vCPUs (AMD EPYC).", "r²SCAN single point with band energies, 2 runs (10 atoms, 4×4×4 k-mesh): 8 s (bands at 26 k-points) and 13 s (bands at 81 k-points) on 4 vCPUs (AMD EPYC).", "r²SCAN+SOC single point with band energies (10 atoms, 50 k-points, bands at 10 k-points): 13 s on 4 vCPUs (AMD EPYC).", "r²SCAN+SOC single point with band energies (10 atoms, 50 k-points, with a search for the band edges over many further k-points): 5 s on 16 vCPUs (AMD EPYC).", "Together these used 7.7 vCPU-minutes."]}}